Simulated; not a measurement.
{"formula": "MnAuSb", "space_group": "F-43m", "property": "magnetic moments under pressure", "method": {"name": "r²SCAN, from cells of slightly less and more volume with the shape and atoms relaxed, at 0 K", "program": "dft", "known_error": "In our tests of r²SCAN on three strongly magnetic metals, the net moment's fall with pressure was within 12% of the measured one in two of them, but three times too small in YFe₂, and in 29 crystals whose d ln m/d ln V was 1 or more, another meta-GGA found no magnetic order in half, and typically differed by a factor of two in the rest."}, "notes": ["r²SCAN can give V, Cr or Mn moments that are too large, or that the real metal lacks, and may then make it far too soft. In one test, on ten metals in which a third or more of the atoms were of those elements and had at least 1 μB, three bulk moduli were 24 to 43% below the measured ones, and the rest within 18%.", "The values leave out spin–orbit coupling.", "The remaining notes are on the crystal's structure and ground state.", "r²SCAN can give a metal moments that are too large, or that the real one lacks, and can choose the wrong order.", "r²SCAN's large moments on Mn made several metals' volumes over 5% too large in our tests."], "caution": "The crystal's structure or ground state is in some doubt; see the notes after the results.", "structure": {"cell": {"a": 6.415}, "sites": [["Mn", "4a", 0, 0, 0], ["Au", "4c", 0.25, 0.25, 0.25], ["Sb", "4b", 0.5, 0.5, 0.5]], "relaxed_in": "r²SCAN", "starting_structure": "a measured one from the Crystallography Open Database"}, "values": {"log_moment_slope_with_log_volume": 0.23, "hydrostatic_bulk_modulus_GPa": 86.9}, "ground_state": {"method": "r²SCAN", "program": "dft", "energy_above_hull_meV_per_atom": 35, "magnetic_order": "antiferromagnetic"}, "notes_on_the_results": {"notes": ["With 2% less and more volume (steps of 0.02 in ln V), and the shape and atoms relaxed, in the same magnetic order, the pressure changes by +1.82 and −1.65 GPa, which is a bulk modulus of 86.9 GPa.", "The integral of the spin density's size, which is 1.59 μB per atom, changes by −0.47% when squeezed and by +0.46% when stretched, so d ln m/d ln V is 0.23.", "The remaining notes are on the crystal's structure and ground state.", "In its magnetic order, a distortion strains the crystal by up to 0.9%, which is averaged out in the structure that is given."]}, "run_times": {"this_property": ["r²SCAN relaxation in a fixed cell, 5 runs (12 atoms, 392 k-points, spin-polarised, 1 step): 23 to 31 s each on 16 vCPUs, summing to 2.2 min."]}}